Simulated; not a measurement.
{"formula": "NiGe4", "space_group": "P4/mmm", "property": "electric field gradients and quadrupole couplings", "method": {"name": "r²SCAN+rVV10", "program": "our DFT code", "known_error": "In our tests on 74 crystals, 83 quadrupole couplings of various elements lay typically 10% from the measured ones, and within 25% four times in five, though small ones can be far off."}, "notes": ["The gradients are for atoms at rest. Vzz is the tensor's principal value of largest size. A coupling is the size of eQVzz/h, for the isotope's tabulated quadrupole moment Q (Stone, IAEA, INDC(NDS)-0833, 2021).", "The gradient at Ni is less sure than the known error says. In our repeats of gradients over 0.3 × 10²¹ V/m² that passed our other checks, our DFT code's and VASP's sizes differed by over a quarter at 17 of 48 sites of Ni and 12 of 44 of Ir, against 4% of all others."], "caution": "Some of these results are doubtful; see the notes after them.", "structure": {"cell": {"a": 3.936, "c": 5.459}, "sites": [["Ni", "1a", 0, 0, 0], ["Ge", "4i", 0, 0.5, 0.2665]], "relaxed_in": "r²SCAN+rVV10", "starting_structure": "a guess, made by putting other elements into a structure that a learned potential had relaxed, and scaling its cell"}, "values": {"sites": {"Ni": {"Vzz_1e21_V_per_m2": -0.68, "asymmetry": 0.0, "isotope": "61Ni", "quadrupole_coupling_size_MHz": 2.65, "highest_NQR_line_MHz": 1.32}, "Ge": {"Vzz_1e21_V_per_m2": 5.39, "asymmetry": 0.26, "Vzz_axis": "at right angles to c", "isotope": "73Ge", "quadrupole_coupling_size_MHz": 25.6, "highest_NQR_line_MHz": 4.24}}}, "ground_state": {"method": "r²SCAN+rVV10", "program": "our DFT code", "energy_above_hull_meV_per_atom": 186, "magnetic_order": "none"}, "notes_on_the_results": {"notes": ["By Löwdin's projections, Ge's p orbital along the axis of Vzz holds 0.83 electrons, and the two across it 0.90 each on average. These counts move charge from anions to cations, so they compare only between sites with like neighbours, and to about 0.03 electron. In our tests an imbalance of under 0.2 electron followed the gradient poorly.", "At Ni, a coarser mesh of k-points may change the gradient by up to a quarter, or by 0.04 × 10²¹ V/m² where it is small.", "The remaining notes are on the crystal's structure and ground state.", "The crystal's relaxation moved far from the starting structure.", "The crystal's relaxation began in space group P4/nbm with 10 atoms in the primitive cell, and ended within 0.03 Å of the higher symmetry of space group P4/mmm."]}, "run_times": {"this_property": ["Our DFT code, r²SCAN+rVV10 single point with electric field gradients (5 atoms, 4,500 k-points): 9 s on 16 vCPUs (AMD EPYC).", "Our DFT code, r²SCAN+rVV10 single point with electric field gradients (5 atoms, 2,048 k-points): 18 s on 4 vCPUs (AMD EPYC).", "Our DFT code, r²SCAN+rVV10 single point (5 atoms, 972 k-points): 14 s on 4 vCPUs (AMD EPYC).", "Together these used 4.5 vCPU-minutes."]}}